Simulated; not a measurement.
{"formula": "YZr2Fe9", "space_group": "R-3m", "property": "relaxed structure and formation energy", "method": {"name": "r²SCAN", "program": "dft", "known_error": "On magnetic metals in our tests, it missed measured formation enthalpies by 0.08 eV per atom and volumes by 2% on average. Its competing phases and elements may have used any of our builds. Put on one zero, their energies agreed within 0.13 meV per atom in nine of ten, but about one magnetic run in fifty ended in another state."}, "notes": ["A learned potential took the relaxation's first steps, and DFT finished it. No distortion of lower symmetry was looked for, except any that an order of spins or orbitals brings, so the crystal may be unstable against one.", "The hull is built from a list of measured and predicted phases of these elements, in the same method. Most of those were relaxed by a learned potential and then loosely by DFT, which in a few left the potential's cell as it was.", "In our tests the cohesive energies of 22 transition metals missed by 0.4 eV per atom on average, and a compound carries its elements' errors in proportion.", "The states at the Fermi level are averaged over about 0.1 eV.", "A label such as Fe1 counts that element's sites, in the structure's order.", "The formation energy is relative to hcp Y (ferromagnetic in r²SCAN, unlike the real metal; the moments lower that metal by about 40 meV per Y atom), ω-Zr (lower in r²SCAN than its usual form) and ferromagnetic bcc Fe.", "Our list of phases has no other structure of this formula, so none was compared.", "r²SCAN puts the magnetic metals Cr, Fe and Co too low in energy beside many of their compounds, so one that has been made can seem unstable, most of all where that element is among its competing phases. In our tests, the formation energies of CoSb, Co₂P, Zr₂Co, HfCo₂, FeGe, FeSi and Cr₃Si lay about 0.1 to 0.2 eV per atom above measured ones, but those of Pt's alloys with Cr or Fe (CrPt₃, FePt, FePt₃ and Fe₃Pt) lay about as far below.", "r²SCAN can give a metal moments that are too large, or that the real one lacks, and can choose the wrong order."], "values": {"formation_energy_eV_per_atom": -0.117, "energy_above_hull_meV_per_atom": 0, "cohesive_energy_eV_per_atom": 4.91, "band_gap_eV": 0.0, "states_at_fermi_level_per_eV_per_atom": 0.49, "unenhanced_sommerfeld_coefficient_mJ_per_K2_per_mol_of_atoms": 1.15, "density_g_per_cm3": 7.28, "volume_Å3_per_atom": 14.71, "magnetic_order": "ferrimagnetic", "kind_of_order_is_decided_in_this_method": true, "net_moment_μB_per_formula_unit": 18.2, "dimensions_of_bonding": 3, "is_polar": false, "nearest_neighbours_Å": {"Fe–Fe": 2.47, "Zr–Fe": 2.89, "Y–Fe": 2.91}, "neighbours": {"Y": "18 Fe (6 at 2.91 and 12 at 3.23 Å) and 2 Zr at 3.44 Å", "Zr": "12 Fe (6 at 2.89, 3 at 2.95 and 3 at 2.97 Å), 3 Zr at 3.13 Å and 1 Y at 3.44 Å", "Fe1": "6 Fe at 2.47 Å and 6 Zr at 2.97 Å [icosahedron]", "Fe2": "9 Fe (3 at 2.47, 3 at 2.50 and 3 at 2.91 Å) and 3 Y at 2.91 Å", "Fe3": "7 Fe at 2.47 to 2.53 Å, 3 Zr (2 at 2.89 and 1 at 2.95 Å) and 2 Y at 3.23 Å [icosahedron]"}, "lowest_mixture_of_other_formulas": [{"formula": "ZrFe5", "space_group": "F-43m", "share_of_atoms": 0.833, "formation_energy_eV_per_atom": -0.113, "structure_is_by_analogy": true}, {"formula": "ZrFe2", "space_group": "Fd-3m", "share_of_atoms": 0.083, "formation_energy_eV_per_atom": -0.199, "structure_is_from": "the Materials Project"}, {"formula": "Y", "share_of_atoms": 0.083}], "energy_above_that_mixture_meV_per_atom": -6}, "structure": {"cell": {"a": 5.041, "c": 24.062}, "sites": [["Y", "3a", 0, 0, 0], ["Zr", "6c", 0, 0, 0.1428], ["Fe", "3b", 0, 0, 0.5], ["Fe", "6c", 0, 0, 0.3329], ["Fe", "18h", 0.166, 0.834, 0.2496]], "relaxed_in": "r²SCAN", "before_relaxation": {"source": "a calculated one from the Alexandria database", "space_group": "R-3m", "cell": {"a": 5.001, "c": 23.927}, "sites": [["Y", "3a", 0, 0, 0], ["Zr", "6c", 0, 0, 0.1426], ["Fe", "3b", 0, 0, 0.5], ["Fe", "6c", 0, 0, 0.3328], ["Fe", "18h", 0.1658, 0.8342, 0.2491]]}}, "notes_on_the_results": {"notes": ["The relaxed crystal is itself among the listed phases, one from Alexandria."]}, "run_times": {"relaxation_and_ground_state": ["The learned potential PET-OMat, first guess at the structure, which DFT may not use (12 atoms): 14 s on 4 vCPUs (AMD EPYC).", "r²SCAN single point, 2 runs (12 atoms, spin-polarised): 29 s (64 k-points) and 47 s (256 k-points, light settings) on 4 vCPUs (AMD EPYC).", "r²SCAN relaxation, 5 runs (spin-polarised): from 17 s (12 atoms, 256 k-points, 7 steps) to 49 s (24 atoms, 128 k-points, 6 steps) on 16 vCPUs (AMD EPYC), summing to 2.5 min.", "r²SCAN single point, 8 runs (12 atoms, 256 k-points, light settings): from 13 s to 32 s (spin-polarised) on 4 vCPUs (AMD EPYC), summing to 3.5 min.", "r²SCAN single point, 9 runs (spin-polarised): from 18 s (24 atoms, 128 k-points, light settings) to 42 s (24 atoms, 256 k-points) on 16 vCPUs (AMD EPYC), summing to 4.2 min.", "r²SCAN single point with band energies (12 atoms, 500 k-points, bands at 150 k-points, spin-polarised): 28 s on 16 vCPUs (AMD EPYC).", "Together these used 2.2 vCPU-hours."]}}